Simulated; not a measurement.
{"formula": "Na3Ir(NO2)6", "space_group": "R-3m", "property": "Seebeck coefficient against doping and temperature", "of": {"carriers": "electrons"}, "method": {"name": "Boltzmann equation at a constant relaxation time, on HSE06's bands with spin–orbit coupling, as our own script fitted them to its levels and r²SCAN's", "program": "The DFT code and BoltzTraP2 26.3.1", "known_error": "In our only tests with gaps over 1 eV in r²SCAN, on three oxides and TiCoSb, whose gaps reach 2.2 eV, it fell short of all 14 measured coefficients, typically by a third."}, "notes": ["BoltzTraP2 interpolated the bands from 82 k-points that symmetry leaves distinct, and misses further points near the edges by about 1 meV.", "Each mass is that of one parabolic band with as many electrons and the same conductivity or Seebeck coefficient.", "The values without an axis are for grains of all orientations side by side.", "While one sign of carrier conducts, the coefficient depends on how the relaxation time changes with energy, and not on its length. The second set of values has scattering in proportion to the density of states, which in doped crystals missed measurements by more, nearly always falling short, and sometimes had the wrong sign.", "Doping only moves the Fermi level in the static crystal's bands, which is crude at 10²¹ per cm³. Phonon drag and polarons are left out, and whether the crystal can be so doped or so heated isn't calculated.", "The remaining notes are on the crystal's structure and ground state.", "In our tests on compounds of Rh, Ir, Pd, Pt or Au with oxygen or a halogen, the gap in r²SCAN was typically 30 to 50% narrower than HSE06's, which may itself be too wide."], "caution": "Some of these results are doubtful; see the notes after them.", "values": {"net_doping_per_cm3": [1e+18, 1e+19, 1e+20, 1e+21], "seebeck_coefficient_microvolt_per_K": {"300 K": [-778, -580, -381, -179], "600 K": [-805, -607, -408, -205], "900 K": [-820, -622, -423, -221]}, "seebeck_coefficient_with_scattering_by_density_of_states_microvolt_per_K": {"300 K": [-764, -566, -367, -170], "600 K": [-805, -607, -408, -207], "900 K": [-830, -631, -433, -232]}, "seebeck_coefficient_by_axis_microvolt_per_K": {"a": {"300 K": [-780, -582, -383, -180], "600 K": [-805, -606, -408, -204], "900 K": [-820, -622, -423, -221]}, "c": {"300 K": [-771, -573, -374, -175], "600 K": [-807, -609, -410, -208], "900 K": [-821, -623, -424, -222]}}, "conductivity_over_relaxation_time_1e18_per_ohm_m_s": {"300 K": [0.004, 0.04, 0.4, 3.7], "600 K": [0.0026, 0.026, 0.26, 2.4], "900 K": [0.0018, 0.018, 0.18, 1.7]}, "conductivity_over_relaxation_time_by_axis_1e18_per_ohm_m_s": {"a": {"300 K": [0.0046, 0.046, 0.46, 4.3], "600 K": [0.003, 0.03, 0.29, 2.7], "900 K": [0.0021, 0.021, 0.21, 2.0]}, "c": {"300 K": [0.0029, 0.029, 0.28, 2.6], "600 K": [0.0018, 0.018, 0.18, 1.7], "900 K": [0.0013, 0.013, 0.13, 1.2]}}, "fermi_level_above_the_conduction_band_bottom_eV": {"300 K": [-0.19, -0.13, -0.07, 0.0], "600 K": [-0.42, -0.3, -0.18, -0.05], "900 K": [-0.66, -0.48, -0.3, -0.11]}, "conductivity_mass_in_electron_masses": {"300 K": [7.0, 7.0, 7.0, 7.5], "600 K": [11, 11, 11, 12], "900 K": [15, 15, 15, 17]}, "seebeck_mass_in_electron_masses": {"300 K": [9.1, 9.0, 9.0, 8.0], "600 K": [5.6, 5.6, 5.5, 5.0], "900 K": [4.2, 4.2, 4.2, 3.8]}, "highest_power_factor_over_relaxation_time_1e10_W_per_m_K2_s": {"300 K": 12, "600 K": 10, "900 K": 8.3}, "doping_at_that_power_factor_per_cm3": {"300 K": 9e+20, "600 K": 1e+21, "900 K": 1e+21}, "seebeck_coefficient_at_that_power_factor_microvolt_per_K": {"300 K": -192, "600 K": -205, "900 K": -221}, "gap_of_these_bands_eV": 4.35}, "structure": {"cell": {"a": 7.945, "c": 14.698}, "sites": [["Na", "3a", 0, 0, 0], ["Na", "6c", 0, 0, 0.2327], ["Ir", "3b", 0, 0, 0.5], ["N", "18h", 0.1256, 0.8744, 0.5771], ["O", "18h", 0.1243, 0.8757, 0.6608], ["O", "18h", 0.1283, 0.8717, 0.1292]], "relaxed_in": "r²SCAN", "starting_structure": "a calculated one from the Materials Project"}, "ground_state": {"method": "r²SCAN", "program": "dft", "energy_above_hull_meV_per_atom": 72, "magnetic_order": "none"}, "notes_on_the_results": {"notes": ["The electrons are so heavy that they may hop rather than move in bands, which the calculation assumes.", "The bands are r²SCAN's, corrected by a fit to HSE06's own levels at 36 k-points. Near the edges the fit misses a point that is left out of it by about 4 meV, on average.", "The bands have a gap of 4.35 eV, against a gap of 2.95 eV in r²SCAN with spin–orbit coupling.", "Within 0.3 eV of their bottom, the conduction bands have minima at the zone-boundary point k = (0, 0, 1.5) (one valley) and at the zone-boundary point k = (0, 0, 1.5) (one valley, 0.03 eV higher). Here k is in the reciprocal axes of the conventional cell. Valleys with a barrier of under 15 meV between them count as one.", "The highest power factor is sought among the dopings of 10¹⁷ to 10²¹ per cm³ that give the coefficient the carriers' own sign, and leave the Fermi level within 0.5 eV of the gap. At 600 and 900 K it is still rising at one of those limits."]}, "run_times": {"this_property": ["r²SCAN+SOC single point with band energies, 4 runs (22 atoms, 50 k-points): from 17 s (bands at 6 k-points) to 51 s (bands at 74 k-points) on 16 vCPUs (Intel Xeon), summing to 1.9 min.", "Gaussian-process model of a hybrid's correction to the bands, 3 runs: 1 to 2 s each on 4 vCPUs (Intel Xeon), summing to 5 s.", "HSE06+SOC single point with band energies, 4 runs (22 atoms, 3×3×3 k-mesh, light settings): from 83 s (bands at 6 k-points) to 3.1 min (bands at 9 k-points) on 32 vCPUs (Intel Xeon), summing to 11 min.", "BoltzTraP2, band interpolation and Boltzmann transport (22 atoms, 15 bands, 82 irreducible k-points): 5 s on 4 vCPUs (Intel Xeon).", "BoltzTraP2, band interpolation and search for valleys (22 atoms, 15 bands, 82 irreducible k-points): 2 s on 4 vCPUs (Intel Xeon).", "Together these used 6.1 vCPU-hours."]}}